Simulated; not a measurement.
{"formula": "C13H7Cl3O3", "space_group": "P-1", "property": "electric field gradients and quadrupole couplings", "method": {"name": "r²SCAN+rVV10", "program": "dft", "known_error": "In our tests on 74 crystals, 83 quadrupole couplings of various elements lay typically 10% from the measured ones, and within 25% four times in five, though small ones can be far off."}, "notes": ["The gradients are for atoms at rest. Vzz is the tensor's principal value of largest size. A coupling is the size of eQVzz/h, for the isotope's tabulated quadrupole moment Q (Stone, IAEA, INDC(NDS)-0833, 2021). A site's number counts its element's sites in the structure's order.", "Our tests had no ²H. Where water or a CH₃, NH₃ or NH₄ group turns, a measured coupling is an average, and can be far smaller.", "The remaining notes are on the crystal's structure and ground state.", "In a crystal of molecules, the gap in r²SCAN+rVV10 was typically 35 to 45% narrower than by G₀W₀ in our tests."], "caution": "Some of these results are doubtful; see the notes after them.", "values": {"sites": {"C1": {"Vzz_1e21_V_per_m2": -1.29, "asymmetry": 0.89}, "C2": {"Vzz_1e21_V_per_m2": 2.54, "asymmetry": 0.16}, "C3": {"Vzz_1e21_V_per_m2": 2.98, "asymmetry": 0.17}, "C4": {"Vzz_1e21_V_per_m2": 3.33, "asymmetry": 0.16}, "C5": {"Vzz_1e21_V_per_m2": 3.16, "asymmetry": 0.13}, "C6": {"Vzz_1e21_V_per_m2": -3.61, "asymmetry": 0.4}, "C7": {"Vzz_1e21_V_per_m2": -3.67, "asymmetry": 0.61}, "C8": {"Vzz_1e21_V_per_m2": 3.4, "asymmetry": 0.04}, "C9": {"Vzz_1e21_V_per_m2": 3.16, "asymmetry": 0.28}, "C10": {"Vzz_1e21_V_per_m2": -3.59, "asymmetry": 0.9}, "C11": {"Vzz_1e21_V_per_m2": 2.6, "asymmetry": 0.37}, "C12": {"Vzz_1e21_V_per_m2": 2.08, "asymmetry": 0.05}, "C13": {"Vzz_1e21_V_per_m2": -2.82, "asymmetry": 0.16}, "H1": {"Vzz_1e21_V_per_m2": 2.86, "asymmetry": 0.06, "isotope": "2H", "quadrupole_coupling_size_MHz": 0.197, "highest_NQR_line_MHz": 0.151}, "H2": {"Vzz_1e21_V_per_m2": 2.88, "asymmetry": 0.06, "isotope": "2H", "quadrupole_coupling_size_MHz": 0.199, "highest_NQR_line_MHz": 0.152}, "H3": {"Vzz_1e21_V_per_m2": 2.47, "asymmetry": 0.0, "isotope": "2H", "quadrupole_coupling_size_MHz": 0.171, "highest_NQR_line_MHz": 0.128}, "H4": {"Vzz_1e21_V_per_m2": 2.86, "asymmetry": 0.05, "isotope": "2H", "quadrupole_coupling_size_MHz": 0.198, "highest_NQR_line_MHz": 0.151}, "H5": {"Vzz_1e21_V_per_m2": 2.75, "asymmetry": 0.07, "isotope": "2H", "quadrupole_coupling_size_MHz": 0.19, "highest_NQR_line_MHz": 0.146}, "H6": {"Vzz_1e21_V_per_m2": 2.89, "asymmetry": 0.08, "isotope": "2H", "quadrupole_coupling_size_MHz": 0.2, "highest_NQR_line_MHz": 0.154}, "H7": {"Vzz_1e21_V_per_m2": 2.87, "asymmetry": 0.07, "isotope": "2H", "quadrupole_coupling_size_MHz": 0.198, "highest_NQR_line_MHz": 0.153}, "O1": {"Vzz_1e21_V_per_m2": 16.5, "asymmetry": 0.55, "isotope": "17O", "quadrupole_coupling_size_MHz": 10.2, "highest_NQR_line_MHz": 2.91}, "O2": {"Vzz_1e21_V_per_m2": 17.4, "asymmetry": 0.9, "isotope": "17O", "quadrupole_coupling_size_MHz": 10.8, "highest_NQR_line_MHz": 2.9}, "O3": {"Vzz_1e21_V_per_m2": -14.4, "asymmetry": 0.05, "isotope": "17O", "quadrupole_coupling_size_MHz": 8.92, "highest_NQR_line_MHz": 2.67}, "Cl1": {"Vzz_1e21_V_per_m2": 38.7, "asymmetry": 0.02, "Vzz_axis": "towards a neighbouring C", "isotope": "35Cl", "quadrupole_coupling_size_MHz": 76.4, "highest_NQR_line_MHz": 38.2}, "Cl2": {"Vzz_1e21_V_per_m2": 39.9, "asymmetry": 0.01, "Vzz_axis": "towards a neighbouring C", "isotope": "35Cl", "quadrupole_coupling_size_MHz": 78.8, "highest_NQR_line_MHz": 39.4}, "Cl3": {"Vzz_1e21_V_per_m2": 40.3, "asymmetry": 0.01, "Vzz_axis": "towards a neighbouring C", "isotope": "35Cl", "quadrupole_coupling_size_MHz": 79.5, "highest_NQR_line_MHz": 39.8}}}, "structure": {"cell": {"a": 5.792, "b": 9.211, "c": 11.893, "alpha": 108.19, "beta": 99.18, "gamma": 93.31}, "sites": [["C", "2i", 0.0559, 0.4911, 0.3075], ["C", "2i", 0.076, 0.7073, 0.4896], ["C", "2i", 0.0891, 0.9216, 0.6717], ["C", "2i", 0.134, 0.0462, 0.3762], ["C", "2i", 0.1496, 0.2592, 0.5592], ["C", "2i", 0.1634, 0.471, 0.7401], ["C", "2i", 0.1579, 0.3615, 0.2333], ["C", "2i", 0.1735, 0.5807, 0.4208], ["C", "2i", 0.1923, 0.8012, 0.6061], ["C", "2i", 0.2245, 0.7048, 0.8935], ["C", "2i", 0.2506, 0.1344, 0.4888], ["C", "2i", 0.2659, 0.3502, 0.6756], ["C", "2i", 0.3211, 0.771, 0.0301], ["H", "2i", 0.1781, 0.9933, 0.7609], ["H", "2i", 0.2125, 0.9505, 0.3228], ["H", "2i", 0.3175, 0.7703, 0.8481], ["H", "2i", 0.3429, 0.5525, 0.4566], ["H", "2i", 0.3633, 0.7753, 0.6422], ["H", "2i", 0.4221, 0.1106, 0.526], ["H", "2i", 0.4349, 0.3252, 0.7145], ["O", "2i", 0.0186, 0.2772, 0.1253], ["O", "2i", 0.2681, 0.5516, 0.8563], ["O", "2i", 0.3532, 0.3268, 0.2567], ["Cl", "2i", 0.1707, 0.6694, 0.1078], ["Cl", "2i", 0.2783, 0.9677, 0.0824], ["Cl", "2i", 0.3767, 0.252, 0.9462]], "relaxed_in": "r²SCAN+rVV10", "starting_structure": "a measured one from the Crystallography Open Database"}, "ground_state": {"method": "r²SCAN+rVV10", "program": "dft", "energy_above_hull_meV_per_atom": 272, "magnetic_order": "none"}, "notes_on_the_results": {"notes": ["By Löwdin's projections, Cl1's p orbital along the axis of Vzz holds 1.24 electrons, and the two across it 1.94 each on average; Cl2's p orbital along the axis of Vzz holds 1.21 electrons, and the two across it 1.94 each on average; Cl3's p orbital along the axis of Vzz holds 1.21 electrons, and the two across it 1.93 each on average. These counts move charge from anions to cations, so they compare only between sites with like neighbours, and to about 0.03 electron. In our tests such counts followed large changes of a gradient, but not always those of about 10%.", "Where the asymmetry is near 1, Vzz's sign and axis say little."]}, "run_times": {"this_property": ["r²SCAN+rVV10 single point with electric field gradients (52 atoms, 72 k-points): 23 s on 16 vCPUs (AMD EPYC).", "r²SCAN+rVV10 single point (52 atoms, 72 k-points): 28 s on 16 vCPUs (AMD EPYC).", "Together these used 14 vCPU-minutes."]}}